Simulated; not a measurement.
{"series": "A free film of polar orthorhombic (Pca2₁) ZrO2 with (001) faces, 8 layers of cations thick, at its crystal's own lattice", "what_changes": "what cancels the polarisation's bound charge", "about": "These values are gathered from the members' own records, and the series may have further members that aren't given here. A pair of members is compared in the methods that have both. The methods disagree on it if two put it in opposite orders, each by more than any stated margin, and it's otherwise too close to tell if one is within that margin. Signs are counted likewise. A percentage is null where the mean size is within the margin. Agreement between methods doesn't show that they're right.", "quantities": [{"quantity": "the film's gap, in eV", "methods_and_checks": [{"for": ["nothing"], "about": "Single points, in VASP unless another code is named, on r²SCAN+rVV10 structures that the learned potential PET-MAD searched, at 0 K with static nuclei. One-shot HSE06 is HSE06's energy and levels on r²SCAN+rVV10's orbitals, without self-consistency. The crystals' ionisation energies in HSE06, one-shot or self-consistent, against 9 from photoemission on oxides and GaN: 7% off on average (our mark is 10%), and 3 are too large in size; the changes between them are 71% off (mark 50%), and 24 of 27 go the right way. This missed our marks. A search with twice the effort, from another seed, found a lower form, by over 0.02 J/m², in 0 of 40 bare films that keep their phase. The largest gain was 0.00 J/m², or 0% of their mean surface energy. The records give the forms so found, but a film with no such start may have missed as much. One-shot gaps are wider than self-consistent ones by 10% in TiO2, 32% in CeO2, and within 5% of them in our other compounds that had both."}, {"for": ["1 × (F⁻ added on the polarisation's positive face and O replaced by F on its negative one)"], "about": "Single points, in VASP unless another code is named, on r²SCAN+rVV10 structures that the learned potential PET-MAD searched, at 0 K with static nuclei. One-shot HSE06 is HSE06's energy and levels on r²SCAN+rVV10's orbitals, without self-consistency. The crystals' ionisation energies in HSE06, one-shot or self-consistent, against 9 from photoemission on oxides and GaN: 7% off on average (our mark is 10%), and 3 are too large in size; the changes between them are 71% off (mark 50%), and 24 of 27 go the right way. This missed our marks. A search with twice the effort, from another seed, found a lower form, by over 0.02 J/m², in 3 of 34 films with an ending or moved ions that keep their phase. The largest gain was 0.09 J/m², or 8% of their mean surface energy. The records give the forms so found, but a film with no such start may have missed as much. One-shot gaps are wider than self-consistent ones by 10% in TiO2, 32% in CeO2, and within 5% of them in our other compounds that had both."}, {"for": ["1 × (OH⁻ added on the polarisation's positive face and H⁺ added on its negative one)"], "about": "Single points, in VASP unless another code is named, on r²SCAN+rVV10 structures that the learned potential PET-MAD searched, at 0 K with static nuclei. One-shot HSE06 is HSE06's energy and levels on r²SCAN+rVV10's orbitals, without self-consistency. The crystals' ionisation energies in HSE06, one-shot or self-consistent, against 9 from photoemission on oxides and GaN: 7% off on average (our mark is 10%), and 3 are too large in size; the changes between them are 71% off (mark 50%), and 24 of 27 go the right way. This missed our marks. A search with twice the effort, from another seed, found a lower form, by over 0.02 J/m², in 3 of 34 films with an ending or moved ions that keep their phase. The largest gain was 0.09 J/m², or 8% of their mean surface energy. The records give the forms so found, but a film with no such start may have missed as much. With hydrogen on the faces, the levels depend on which of several nearly tied arrangements is lowest. In 33 of our first 94 watered films with several forms, those within 0.1 eV of each other differed by over 0.5 eV in the vacuum's step, and by up to 1.9 eV, or 30% of an ionisation energy. One-shot gaps are wider than self-consistent ones by 10% in TiO2, 32% in CeO2, and within 5% of them in our other compounds that had both."}], "members": [{"member": "nothing", "note": "It has left its phase, as it was cut, and its middle fits the monoclinic (P2₁/c) crystal.", "r²SCAN+rVV10": 3.94, "one-shot HSE06": 5.14, "HSE06": 5.02}, {"member": "1 × (F⁻ added on the polarisation's positive face and O replaced by F on its negative one)", "r²SCAN+rVV10": 3.67, "one-shot HSE06": 4.91, "HSE06": 4.92}, {"member": "1 × (OH⁻ added on the polarisation's positive face and H⁺ added on its negative one)", "r²SCAN+rVV10": 3.78, "one-shot HSE06": 5.03, "HSE06": 5.05}], "agreement": {"margin": 0.05, "all methods": {"on_each_member's_sign": {"agree": 3, "disagree": 0}, "on_each_pair's_order": {"agree": 2, "disagree": 0, "too_close_to_tell": 1}}, "one-shot HSE06 against r²SCAN+rVV10": {"on_each_member's_sign": {"agree": 3, "disagree": 0}, "on_each_pair's_order": {"agree": 3, "disagree": 0}, "mean_difference": 1.23, "mean_absolute_difference_as_percent_of_the_mean_size": 32.4, "mean_absolute_difference_in_changes_between_members_as_percent_of_their_mean_size": 18.5}, "HSE06 against r²SCAN+rVV10": {"on_each_member's_sign": {"agree": 3, "disagree": 0}, "on_each_pair's_order": {"agree": 2, "disagree": 0, "too_close_to_tell": 1}, "mean_difference": 1.2, "mean_absolute_difference_as_percent_of_the_mean_size": 31.6, "mean_absolute_difference_in_changes_between_members_as_percent_of_their_mean_size": 70.4}}}, {"quantity": "the crystal's ionisation energy through the film's faces, as their mean, in eV", "methods_and_checks": [{"for": ["nothing"], "about": "Single points, in VASP unless another code is named, on r²SCAN+rVV10 structures that the learned potential PET-MAD searched, at 0 K with static nuclei. One-shot HSE06 is HSE06's energy and levels on r²SCAN+rVV10's orbitals, without self-consistency. The crystals' ionisation energies in HSE06, one-shot or self-consistent, against 9 from photoemission on oxides and GaN: 7% off on average (our mark is 10%), and 3 are too large in size; the changes between them are 71% off (mark 50%), and 24 of 27 go the right way. This missed our marks. A search with twice the effort, from another seed, found a lower form, by over 0.02 J/m², in 0 of 40 bare films that keep their phase. The largest gain was 0.00 J/m², or 0% of their mean surface energy. The records give the forms so found, but a film with no such start may have missed as much. One-shot gaps are wider than self-consistent ones by 10% in TiO2, 32% in CeO2, and within 5% of them in our other compounds that had both."}, {"for": ["1 × (F⁻ added on the polarisation's positive face and O replaced by F on its negative one)"], "about": "Single points, in VASP unless another code is named, on r²SCAN+rVV10 structures that the learned potential PET-MAD searched, at 0 K with static nuclei. One-shot HSE06 is HSE06's energy and levels on r²SCAN+rVV10's orbitals, without self-consistency. The crystals' ionisation energies in HSE06, one-shot or self-consistent, against 9 from photoemission on oxides and GaN: 7% off on average (our mark is 10%), and 3 are too large in size; the changes between them are 71% off (mark 50%), and 24 of 27 go the right way. This missed our marks. A search with twice the effort, from another seed, found a lower form, by over 0.02 J/m², in 3 of 34 films with an ending or moved ions that keep their phase. The largest gain was 0.09 J/m², or 8% of their mean surface energy. The records give the forms so found, but a film with no such start may have missed as much. One-shot gaps are wider than self-consistent ones by 10% in TiO2, 32% in CeO2, and within 5% of them in our other compounds that had both."}, {"for": ["1 × (OH⁻ added on the polarisation's positive face and H⁺ added on its negative one)"], "about": "Single points, in VASP unless another code is named, on r²SCAN+rVV10 structures that the learned potential PET-MAD searched, at 0 K with static nuclei. One-shot HSE06 is HSE06's energy and levels on r²SCAN+rVV10's orbitals, without self-consistency. The crystals' ionisation energies in HSE06, one-shot or self-consistent, against 9 from photoemission on oxides and GaN: 7% off on average (our mark is 10%), and 3 are too large in size; the changes between them are 71% off (mark 50%), and 24 of 27 go the right way. This missed our marks. A search with twice the effort, from another seed, found a lower form, by over 0.02 J/m², in 3 of 34 films with an ending or moved ions that keep their phase. The largest gain was 0.09 J/m², or 8% of their mean surface energy. The records give the forms so found, but a film with no such start may have missed as much. With hydrogen on the faces, the levels depend on which of several nearly tied arrangements is lowest. In 33 of our first 94 watered films with several forms, those within 0.1 eV of each other differed by over 0.5 eV in the vacuum's step, and by up to 1.9 eV, or 30% of an ionisation energy. One-shot gaps are wider than self-consistent ones by 10% in TiO2, 32% in CeO2, and within 5% of them in our other compounds that had both."}], "members": [{"member": "nothing", "note": "It has left its phase, as it was cut, and its middle fits the monoclinic (P2₁/c) crystal."}, {"member": "1 × (F⁻ added on the polarisation's positive face and O replaced by F on its negative one)", "r²SCAN+rVV10": 7.09, "one-shot HSE06": 7.84, "HSE06": 7.81}, {"member": "1 × (OH⁻ added on the polarisation's positive face and H⁺ added on its negative one)", "r²SCAN+rVV10": 6.76, "one-shot HSE06": 7.51, "HSE06": 7.47}], "agreement": {"margin": 0.05, "all methods": {"on_each_member's_sign": {"agree": 2, "disagree": 0}, "on_each_pair's_order": {"agree": 1, "disagree": 0}}, "one-shot HSE06 against r²SCAN+rVV10": {"on_each_member's_sign": {"agree": 2, "disagree": 0}, "on_each_pair's_order": {"agree": 1, "disagree": 0}, "mean_difference": 0.75, "mean_absolute_difference_as_percent_of_the_mean_size": 10.8, "mean_absolute_difference_in_changes_between_members_as_percent_of_their_mean_size": 0.0}, "HSE06 against r²SCAN+rVV10": {"on_each_member's_sign": {"agree": 2, "disagree": 0}, "on_each_pair's_order": {"agree": 1, "disagree": 0}, "mean_difference": 0.715, "mean_absolute_difference_as_percent_of_the_mean_size": 10.3, "mean_absolute_difference_in_changes_between_members_as_percent_of_their_mean_size": 3.0}}}, {"quantity": "the mean surface stress, in N/m", "methods_and_checks": [{"for": ["nothing"], "about": "Single points, in VASP unless another code is named, on r²SCAN+rVV10 structures that the learned potential PET-MAD searched, at 0 K with static nuclei. One-shot HSE06 is HSE06's energy and levels on r²SCAN+rVV10's orbitals, without self-consistency. It hasn't been checked against measurements. A search with twice the effort, from another seed, found a lower form, by over 0.02 J/m², in 0 of 40 bare films that keep their phase. The largest gain was 0.00 J/m², or 0% of their mean surface energy. The records give the forms so found, but a film with no such start may have missed as much."}, {"for": ["1 × (F⁻ added on the polarisation's positive face and O replaced by F on its negative one)", "1 × (OH⁻ added on the polarisation's positive face and H⁺ added on its negative one)"], "about": "Single points, in VASP unless another code is named, on r²SCAN+rVV10 structures that the learned potential PET-MAD searched, at 0 K with static nuclei. One-shot HSE06 is HSE06's energy and levels on r²SCAN+rVV10's orbitals, without self-consistency. It hasn't been checked against measurements. A search with twice the effort, from another seed, found a lower form, by over 0.02 J/m², in 3 of 34 films with an ending or moved ions that keep their phase. The largest gain was 0.09 J/m², or 8% of their mean surface energy. The records give the forms so found, but a film with no such start may have missed as much."}], "members": [{"member": "nothing", "note": "It has left its phase, as it was cut, and its middle fits the monoclinic (P2₁/c) crystal."}, {"member": "1 × (F⁻ added on the polarisation's positive face and O replaced by F on its negative one)", "r²SCAN+rVV10": 0.86}, {"member": "1 × (OH⁻ added on the polarisation's positive face and H⁺ added on its negative one)", "r²SCAN+rVV10": 1.01}]}, {"quantity": "the vacuum's level beside the polarisation's negative face, over that beside its positive one, in eV", "methods_and_checks": [{"for": ["nothing"], "about": "Single points, in VASP unless another code is named, on r²SCAN+rVV10 structures that the learned potential PET-MAD searched, at 0 K with static nuclei. One-shot HSE06 is HSE06's energy and levels on r²SCAN+rVV10's orbitals, without self-consistency. It hasn't been checked against measurements. A search with twice the effort, from another seed, found a lower form, by over 0.02 J/m², in 0 of 40 bare films that keep their phase. The largest gain was 0.00 J/m², or 0% of their mean surface energy. The records give the forms so found, but a film with no such start may have missed as much."}, {"for": ["1 × (F⁻ added on the polarisation's positive face and O replaced by F on its negative one)"], "about": "Single points, in VASP unless another code is named, on r²SCAN+rVV10 structures that the learned potential PET-MAD searched, at 0 K with static nuclei. One-shot HSE06 is HSE06's energy and levels on r²SCAN+rVV10's orbitals, without self-consistency. It hasn't been checked against measurements. A search with twice the effort, from another seed, found a lower form, by over 0.02 J/m², in 3 of 34 films with an ending or moved ions that keep their phase. The largest gain was 0.09 J/m², or 8% of their mean surface energy. The records give the forms so found, but a film with no such start may have missed as much."}, {"for": ["1 × (OH⁻ added on the polarisation's positive face and H⁺ added on its negative one)"], "about": "Single points, in VASP unless another code is named, on r²SCAN+rVV10 structures that the learned potential PET-MAD searched, at 0 K with static nuclei. One-shot HSE06 is HSE06's energy and levels on r²SCAN+rVV10's orbitals, without self-consistency. It hasn't been checked against measurements. A search with twice the effort, from another seed, found a lower form, by over 0.02 J/m², in 3 of 34 films with an ending or moved ions that keep their phase. The largest gain was 0.09 J/m², or 8% of their mean surface energy. The records give the forms so found, but a film with no such start may have missed as much. With hydrogen on the faces, the levels depend on which of several nearly tied arrangements is lowest. In 33 of our first 94 watered films with several forms, those within 0.1 eV of each other differed by over 0.5 eV in the vacuum's step, and by up to 1.9 eV, or 30% of an ionisation energy."}], "members": [{"member": "nothing", "note": "It has left its phase, as it was cut, and its middle fits the monoclinic (P2₁/c) crystal.", "r²SCAN+rVV10": 0.0, "r²SCAN": 0.0, "PBEsol": 0.0, "LDA": 0.0}, {"member": "1 × (F⁻ added on the polarisation's positive face and O replaced by F on its negative one)", "r²SCAN+rVV10": 0.94, "r²SCAN": 0.94, "PBEsol": 0.9, "LDA": 0.91}, {"member": "1 × (OH⁻ added on the polarisation's positive face and H⁺ added on its negative one)", "r²SCAN+rVV10": -0.11, "r²SCAN": -0.12, "PBEsol": -0.12, "LDA": -0.12}], "agreement": {"margin": 0.05, "all methods": {"on_each_member's_sign": {"agree": 2, "disagree": 0, "too_close_to_tell": 1}, "on_each_pair's_order": {"agree": 3, "disagree": 0}}, "r²SCAN against r²SCAN+rVV10": {"on_each_member's_sign": {"agree": 2, "disagree": 0, "too_close_to_tell": 1}, "on_each_pair's_order": {"agree": 3, "disagree": 0}, "mean_difference": -0.00333, "mean_absolute_difference_as_percent_of_the_mean_size": 1.0, "mean_absolute_difference_in_changes_between_members_as_percent_of_their_mean_size": 1.0}, "PBEsol against r²SCAN+rVV10": {"on_each_member's_sign": {"agree": 2, "disagree": 0, "too_close_to_tell": 1}, "on_each_pair's_order": {"agree": 3, "disagree": 0}, "mean_difference": -0.0167, "mean_absolute_difference_as_percent_of_the_mean_size": 4.8, "mean_absolute_difference_in_changes_between_members_as_percent_of_their_mean_size": 3.8}, "LDA against r²SCAN+rVV10": {"on_each_member's_sign": {"agree": 2, "disagree": 0, "too_close_to_tell": 1}, "on_each_pair's_order": {"agree": 3, "disagree": 0}, "mean_difference": -0.0133, "mean_absolute_difference_as_percent_of_the_mean_size": 3.8, "mean_absolute_difference_in_changes_between_members_as_percent_of_their_mean_size": 2.9}}}, {"quantity": "the polar shift in the film's middle, as a percentage of the crystal's", "methods_and_checks": [{"for": ["nothing"], "about": "Single points, in VASP unless another code is named, on r²SCAN+rVV10 structures that the learned potential PET-MAD searched, at 0 K with static nuclei. One-shot HSE06 is HSE06's energy and levels on r²SCAN+rVV10's orbitals, without self-consistency. It hasn't been checked against measurements. A search with twice the effort, from another seed, found a lower form, by over 0.02 J/m², in 0 of 40 bare films that keep their phase. The largest gain was 0.00 J/m², or 0% of their mean surface energy. The records give the forms so found, but a film with no such start may have missed as much."}, {"for": ["1 × (F⁻ added on the polarisation's positive face and O replaced by F on its negative one)"], "about": "Single points, in VASP unless another code is named, on r²SCAN+rVV10 structures that the learned potential PET-MAD searched, at 0 K with static nuclei. One-shot HSE06 is HSE06's energy and levels on r²SCAN+rVV10's orbitals, without self-consistency. It hasn't been checked against measurements. A search with twice the effort, from another seed, found a lower form, by over 0.02 J/m², in 3 of 34 films with an ending or moved ions that keep their phase. The largest gain was 0.09 J/m², or 8% of their mean surface energy. The records give the forms so found, but a film with no such start may have missed as much."}, {"for": ["1 × (OH⁻ added on the polarisation's positive face and H⁺ added on its negative one)"], "about": "Single points, in VASP unless another code is named, on r²SCAN+rVV10 structures that the learned potential PET-MAD searched, at 0 K with static nuclei. One-shot HSE06 is HSE06's energy and levels on r²SCAN+rVV10's orbitals, without self-consistency. It hasn't been checked against measurements. A search with twice the effort, from another seed, found a lower form, by over 0.02 J/m², in 3 of 34 films with an ending or moved ions that keep their phase. The largest gain was 0.09 J/m², or 8% of their mean surface energy. The records give the forms so found, but a film with no such start may have missed as much. With hydrogen on the faces, the levels depend on which of several nearly tied arrangements is lowest. In 33 of our first 94 watered films with several forms, those within 0.1 eV of each other differed by over 0.5 eV in the vacuum's step, and by up to 1.9 eV, or 30% of an ionisation energy."}], "members": [{"member": "nothing", "note": "It has left its phase, as it was cut, and its middle fits the monoclinic (P2₁/c) crystal."}, {"member": "1 × (F⁻ added on the polarisation's positive face and O replaced by F on its negative one)", "r²SCAN+rVV10": 110.0}, {"member": "1 × (OH⁻ added on the polarisation's positive face and H⁺ added on its negative one)", "r²SCAN+rVV10": 110.0}]}]}